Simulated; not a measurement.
{"formula": "SrSeO4", "space_group": "P2_1/c", "property": "lattice thermal conductivity", "of": {"temperature_K": 300}, "method": {"name": "the phonons' Boltzmann equation with three-phonon, four-phonon and isotope scattering, and wave-like tunnelling between branches, on forces from r²SCAN", "program": "The DFT code, phono3py 4.13 and FourPhonon 1.3, with our own scripts for the force constants", "known_error": "In our test of r²SCAN near 300 K on 44 crystals that are bonded in three dimensions, it lay typically 13% above single crystals' measured values and 50% above polycrystals', and one in ten was off by a factor of 2."}, "notes": ["The conductivity is a mean over directions, for the perfect lattice as it is at 0 K, whether or not that survives to this temperature.", "The force constants were fitted to the forces in 70 randomly displaced supercells, with Born charges found by perturbation theory with r²SCAN.", "The strongest bonds set the cubic forces' share, which says little of a loosely held atom.", "The carriers' medians are weighted by the heat that each mode carries, and that of the free path needn't be the product of the other two. These medians follow whichever modes still carry the heat, so more scattering can raise them.", "Branches are counted from the lowest at each wavevector.", "The phonons' mesh has 245 wavevectors, and a listed mode's share of the heat is that of all its equivalent wavevectors together. The modes nearest Γ also stand for the longer waves that the mesh misses, so their shares, and those of the lowest frequencies, depend on the mesh. The four-phonon rates are sampled at random, so the lifetime and share of a mode that is scattered mostly that way can be far off.", "Tunnelling between branches is in the conductivity, and is left out of the shares of the heat and of the medians.", "The grains' walls are taken to scatter every phonon. The values by axis within one grain have the bulk crystal's tunnelling.", "An element's sites are numbered in the order in which the structure lists them.", "Wavevectors q are in the reciprocal axes of the conventional cell.", "The remaining notes are on the crystal's structure and ground state.", "The gap in r²SCAN is typically 20 to 30% too narrow, by our tests."], "structure": {"cell": {"a": 6.871, "b": 7.355, "c": 8.665, "beta": 127.03}, "sites": [["Sr", "4e", 0.1787, 0.1567, 0.2795], ["Se", "4e", 0.3085, 0.665, 0.1935], ["O", "4e", 0.1165, 0.6621, 0.6148], ["O", "4e", 0.1913, 0.5047, 0.2469], ["O", "4e", 0.3287, 0.6099, 0.0194], ["O", "4e", 0.4108, 0.2152, 0.1241]], "relaxed_in": "r²SCAN", "starting_structure": "a measured one from the Crystallography Open Database"}, "values": {"conductivity_W_per_m_K": 1.5, "conductivity_by_axis_W_per_m_K": {"a": 1.7, "b": 1.5, "c": 1.6}, "principal_conductivities_W_per_m_K": [1.3, 1.5, 1.7], "isotopically_pure_conductivity_W_per_m_K": 1.5, "conductivity_in_100_nm_grains_W_per_m_K": 1.4, "conductivity_by_axis_within_one_100_nm_grain_W_per_m_K": {"a": 1.6, "b": 1.3, "c": 1.4}, "frequency_below_which_heat_is_carried_in_100_nm_grains_cm-1": {"50%": 54, "90%": 370}, "percent_of_heat_by_the_lowest_three_branches_in_100_nm_grains": 60, "lattice_thermal_diffusivity_mm2_per_s": 0.72, "isochoric_heat_capacity_MJ_per_m3_K": 2.13, "heat_carriers": {"median_free_path_nm": 7.9, "median_speed_km_per_s": 2.1, "median_lifetime_ps": 3.2, "percent_of_heat_capacity_that_carries_half_the_heat": 1.1}, "frequency_below_which_heat_is_carried_cm-1": {"50%": 50, "90%": 196}, "percent_of_heat_by_frequency_cm-1": {"0 to 50": 52, "50 to 100": 25, "100 to 150": 10, "150 to 200": 4, "200 to 250": 0, "250 to 300": 0, "300 to 350": 1, "350 to 400": 1, "400 to 450": 4, "over 450": 3}, "percent_of_heat_by_branch": {"1": 24, "2": 21, "3": 19, "4": 4, "5": 2, "6": 2, "7 to 72": 28}, "modes_that_carry_the_most_heat": [{"branch": 3, "at": "q = (1/7, 0, 0)", "equivalent_wavevectors": 2, "frequency_cm-1": 40, "speed_km_per_s": 4.6, "lifetime_ps": 8.1, "percent_of_heat": 2.9}, {"branch": 3, "at": "q = (1/7, 1/7, 0)", "equivalent_wavevectors": 4, "frequency_cm-1": 46, "speed_km_per_s": 4.0, "lifetime_ps": 6.7, "percent_of_heat": 2.8}, {"branch": 3, "at": "q = (1/7, 0, −1/5)", "equivalent_wavevectors": 2, "frequency_cm-1": 40, "speed_km_per_s": 4.7, "lifetime_ps": 7.5, "percent_of_heat": 2.6}, {"branch": 3, "at": "q = (0, 1/7, 0)", "equivalent_wavevectors": 2, "frequency_cm-1": 33, "speed_km_per_s": 5.0, "lifetime_ps": 7.9, "percent_of_heat": 2.3}, {"branch": 1, "at": "q = (0, 1/7, 0)", "equivalent_wavevectors": 2, "frequency_cm-1": 14, "speed_km_per_s": 2.1, "lifetime_ps": 42, "percent_of_heat": 2.3}, {"branch": 2, "at": "q = (0, 1/7, 0)", "equivalent_wavevectors": 2, "frequency_cm-1": 18, "speed_km_per_s": 2.7, "lifetime_ps": 25, "percent_of_heat": 2.2}, {"branch": 3, "at": "q = (1/7, 1/7, −1/5)", "equivalent_wavevectors": 4, "frequency_cm-1": 50, "speed_km_per_s": 4.4, "lifetime_ps": 4.5, "percent_of_heat": 2.2}, {"branch": 1, "at": "q = (0, 1/7, 1/5)", "equivalent_wavevectors": 4, "frequency_cm-1": 24, "speed_km_per_s": 2.1, "lifetime_ps": 16, "percent_of_heat": 1.9}], "heat_capacity_weighted_anharmonic_linewidth_percent_of_frequency": 3.5, "cubic_forces_at_classical_thermal_displacements_percent_of_harmonic": 16, "four_phonon_percent_of_heat_carrying_phonons_scattering": 21, "tunnelling_percent_of_conductivity": 24}, "ground_state": {"method": "r²SCAN", "program": "dft", "energy_above_hull_meV_per_atom": 0, "magnetic_order": "none"}, "notes_on_the_results": {"notes": ["The direction of the lowest principal value lies 12° from the normal to a and b.", "The conductivity would be 25% higher without four-phonon scattering, and unchanged in the relaxation-time approximation.", "Our own correction for the longest sound waves, which phono3py's mesh samples poorly, gives 11% of the conductivity.", "Tunnelling isn't calculated again for the mean values without four-phonon scattering, with one isotope of each element and in grains, but is held at 0.36 W/(m K).", "By the fitted force constants, the lowest optical mode at Γ is 63 cm⁻¹, with 48% of its kinetic energy on Sr, 42% on O (15% on O4 and 14% on O2) and 10% on Se; and the lowest mode of the waves that double the cell, at q = (0, 0, 1/2), is 42 cm⁻¹, moving the atoms mostly along a, with 45% of its kinetic energy on Sr, 30% on O (11% on O2) and 25% on Se.", "A separate calculation of its harmonic spectrum, by frozen waves, found no imaginary mode at its own wavevectors."]}, "run_times": {"this_property": ["Drawing of randomly displaced supercells: 2 s on 4 vCPUs (Intel Xeon).", "r²SCAN single point, 74 runs: from 9 s (96 atoms, 2 k-points) to 45 s (120 atoms, 2×2×2 k-mesh) on 16 vCPUs (AMD EPYC), summing to 22 min.", "r²SCAN DFPT permittivity and Born charges with their ground state (24 atoms, 36 k-points, further k-points of its own for the field's response): 16 s on 16 vCPUs (AMD EPYC).", "phono3py and FourPhonon, phonon Boltzmann transport with three-phonon scattering and randomly sampled four-phonon processes, after a fit of force constants to given forces (24 atoms, 245 three-phonon q-points): 7.7 min on 16 vCPUs (AMD EPYC).", "Together these used 8.1 vCPU-hours."]}}